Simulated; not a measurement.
{"reaction": "[Co(H₂O)₆]²⁺ + C₇H₅N₂⁻ ⇌ [Co(C₇H₆N₂)(OH)(H₂O)₃]⁺ + 2 H₂O", "what": "Binding of C₇H₅N₂⁻, to give Co(II) with 1 × benzimidazole, at a net charge of +1", "ligand": {"name": "benzimidazole", "as_a_neutral_molecule": "C₇H₆N₂", "SMILES_without_its_movable_protons,_and_with_its_donors_numbered": "c12ccccc1[n-:1]c[n:2]2"}, "about": "An equilibrium in water at 25 °C and infinite dilution, of the sort that decides what wet etches, cleans and polishes dissolve and keep in solution. A complex here has one central atom, and is given in its lowest form found, with whatever number of bound waters that has. Ions and ligands are crossed to fill series, so many of these species would really precipitate, polymerise or react further, or form too slowly to be seen, and none of that is considered.", "series": ["Binding of C₇H₅N₂⁻, to give M(II) with 1 × benzimidazole, at a net charge of +1", "Binding of L, with a charge of −1, to give Co(II) with 1 × L, at a net charge of +1", "Binding of C₇H₅N₂⁻, to give Co(II) with n × benzimidazole, at a net charge of +2 − n"], "method": {"solvent": "There are two models of the water, both inside a continuum. The fuller one gives each solute 12 explicit outer waters, beyond any that are bound to its centre. The other has no outer waters. The continuum has no hydrogen bonds, and hydrates small or highly charged ions too weakly, so without outer waters a reaction that neutralises charge is often too favourable by many powers of ten.", "structures": "The learned potential OrbMol-v2, with a cheap continuum and corrections from DFT, searched the number of bound waters, the donors, the protons' places, the shape and the conformation. The lowest forms were then relaxed in B3LYP-D4 by PySCF, in C-PCM water with SMD's radii, with def2-SVP on H to F, def2-TZVP on heavier atoms (less the main groups' f functions), and diffuse functions on N, chalcogens and halogens. They were ranked by their free energy in ωB97M-V, the main method, less 8 kJ/mol for each bound water, which is our estimate of its gain from outer waters. The lowest was given outer waters, as were any close second and any likely form with one or two more bound waters, which may last only among outer ones. The lowest of those was then taken, by that method and the potential's vibrations, or by DFT's own where those were in doubt. It's used in every method. The model with no outer waters uses the form from which that cluster was begun, which needn't be its own lowest. Except under its clusters, a species is described below as it is with no outer waters.", "outer_waters": "The learned potential searched about 250 arrangements of the outer waters on that form, and B3LYP-D4 relaxed the whole of the likeliest cluster in which the solute keeps its protons and ligands. Its vibrations are from one-sided differences of DFT's forces, less the potential's estimate of their anharmonic error. A solute X has the chemical potential of X(H₂O)₁₂, less that of (H₂O)₁₂ at a twelfth of the liquid's concentration. One minimum so stands for the liquid's many arrangements. Bound waters may come off as it relaxes, which leaves more than 12 outer ones, and those further ones are subtracted at water's own chemical potential. The solute's conformation isn't searched again among the waters, so it may keep an inner hydrogen bond that they would really open. A free ligand, or an ion with only water's ligands, usually has the mean of two or three independent searches. Any CCSD(T) value with outer waters is ωB97M-V's, plus what CCSD(T) changes in the reaction without them, in which each proton is for this counted as H₃O⁺ less H₂O. There is none if a species has another form among the waters.", "free_energies": "All methods share the terms for nuclear motion: a rigid rotor with B3LYP-D4's unscaled harmonic vibrations, from differences of its forces, with Grimme's free-rotor entropy for modes under about 100 cm⁻¹. Small imaginary wavenumbers, which waters' nearly free turns often give, count as real. The terms include the spin's multiplicity and the symmetry number, which for a complex and its clusters is that of its donors on the nearest ideal polyhedron, halved if it's chiral and its ligand isn't. A linear complex has the whole molecule's, if that is larger. Other forms, conformers and orbital degeneracy aren't counted. Solutes are at 1 mol/L, and water is the pure liquid.", "energies": "Final energies are single points by PySCF, in the def2-TZVPD basis with density fitting, in SMD's continuum of water at 25 °C, with SMD18's radii for Br and I and at least 2 Å for each metal. Elements past Kr have def2's scalar-relativistic core potentials, and there is no other relativity, no spin–orbit coupling and no counterpoise correction. The second continuum is C-PCM, with 1.2 times the van der Waals radii (1.32 Å for H, and at least 2.4 Å for metals) and no surface tensions. The values in a vacuum are on the same structures. There most ions with two or more negative charges don't bind their last electrons, which only the basis holds in. Open shells are unrestricted. Several fillings of the centre's open shell were tried where its levels lie close.", "water": "With outer waters, a water molecule's chemical potential is the step from (H₂O)₁₂ to (H₂O)₁₃, by the means of about 16 searches of each. Without them, it's that of one molecule in the continuum, at 55.34 mol/L.", "properties": "Charges, spins and Wiberg's bond orders are of ωB97M-V's orbitals in SMD, in intrinsic atomic orbitals that are built on the free atoms' Hartree–Fock orbitals. The frontier levels are that calculation's too, where the lowest empty one is often a diffuse state, and the dipole is about the centre of mass.", "tests": "Of 464 species that were searched again with twice the starts, 13 came out over 14 kJ/mol lower with outer waters, which is 2.5 powers of ten in a constant, and 13 as much higher. The largest fall was 25 kJ/mol. Of 925 searches of outer waters on ions that had several, 1 ended over 25 kJ/mol above their middle one, or the lower of two. Such a stray is left out, but wouldn't be noticed in a complex with a ligand, which nearly always has only one. In 189 reactions with no outer waters, ωB97M-V/def2-QZVPPD was 2.9 kJ/mol from the main method on average (4.2% of their free energies' mean size). In 189 reactions with no outer waters, ωB97M-V by Psi4 was 0.9 kJ/mol from the main method on average (1.3% of their free energies' mean size).", "runs": "The runs below include those on rival forms, whose warnings needn't apply to the forms that are used."}, "results": [{"model": "with 12 outer waters", "equation": "[Co(H₂O)₆]²⁺ + C₇H₅N₂⁻ ⇌ [Co(C₇H₆N₂)(OH)(H₂O)₃]⁺ + 2 H₂O", "known_error": "Against 553 binding constants that were measured, or follow from measured constants, ωB97M-V's values with 12 outer waters were 2.5 powers of ten off on average (50% of their mean size), with a mean error of +1.8. The other methods' average misses were: PBE0-D3(BJ) 3.3, r²SCAN-D4 2.9, CCSD(T) 2.5 (on 131). Between like-charged cases that differ only in the ion or the ligand, the 2741 changes were off by 67% of their measured mean size, and 92% of the 1754 of a power of ten or more had the right sign. Within one oxidation state, the 2708 changes were off by 67% of their measured mean size, and 92% of the 1736 of a power of ten or more had the right sign. The check of ωB97M-V, whose marks were 2 powers of ten, 50% and 85%, was missed. For the 270 with a ligand that we class, like this one, as binding by one donor, the mean error was +0.3, with a standard deviation of 1.9. For the 137 with this case's charges, the mean error was +1.3, with a standard deviation of 2.0. For the 52 with this ion, the mean error was +2.8, with a standard deviation of 2.4. Too few have this ligand to give an error for those.", "scatter": "Independent searches of one solute's outer waters scatter by about 6 kJ/mol, which here is a standard deviation of about 1.3 in the value.", "log₁₀ K of binding": {"ωB97M-V": 7.3, "PBE0-D3(BJ)": 8.8, "r²SCAN-D4": 8.3}, "agreement": "The 3 methods agree in sign, and span 1.5, or 21% of ωB97M-V's value. They share the structures and the model of the water, whose errors aren't in that spread."}, {"model": "with no outer waters", "equation": "[Co(H₂O)₆]²⁺ + C₇H₅N₂⁻ ⇌ [Co(C₇H₆N₂)(OH)(H₂O)₃]⁺ + 2 H₂O", "known_error": "Against 553 binding constants that were measured, or follow from measured constants, ωB97M-V's values with no outer waters were 9.3 powers of ten off on average (185% of their mean size), with a mean error of +9.3. The other methods' average misses were: PBE0-D3(BJ) 10.0, r²SCAN-D4 10.1, LC-ωPBE-D3(BJ) 10.4, CCSD(T) 9.1 (on 188). Between like-charged cases that differ only in the ion or the ligand, the 2741 changes were off by 121% of their measured mean size, and 93% of the 1754 of a power of ten or more had the right sign. Within one oxidation state, the 2708 changes were off by 120% of their measured mean size, and 93% of the 1736 of a power of ten or more had the right sign. The check of ωB97M-V, whose marks were 2 powers of ten, 50% and 85%, was missed. For the 270 with a ligand that we class, like this one, as binding by one donor, the mean error was +6.9, with a standard deviation of 5.1. For the 137 with this case's charges, the mean error was +7.7, with a standard deviation of 4.2. For the 52 with this ion, the mean error was +7.8, with a standard deviation of 5.1. Too few have this ligand to give an error for those.", "log₁₀ K of binding": {"ωB97M-V": 9.1, "PBE0-D3(BJ)": 10.7, "r²SCAN-D4": 10.7, "LC-ωPBE-D3(BJ)": 13.1}, "agreement": "The 4 methods agree in sign, and span 4.0, or 44% of ωB97M-V's value. They share the structures and the model of the water, whose errors aren't in that spread.", "in_another_continuum": {"ωB97M-V in C-PCM": 11.8}}], "free_energy's_parts_kJ_per_mol": {"ωB97M-V energy in a vacuum": -840.5, "ωB97M-V SMD solvation": 800.7, "B3LYP-D4 nuclear motion, with spin and symmetry": -12.2, "total with no outer waters": -52.0, "ωB97M-V change to the model with outer waters": 10.6, "total with 12 outer waters": -41.4}, "species": [{"species": "[Co(H₂O)₆]²⁺", "spin": "quartet", "spins_tried": ["quartet"], "ωB97M-V_⟨S²⟩": 3.754, "coordination_number": 6, "shape": "octahedral", "bonds_to_the_centre": [{"donor": "H₂O", "B3LYP-D4_lengths_Å": [2.112, 2.113, 2.113, 2.126, 2.126, 2.126], "ωB97M-V_bond_orders": [0.16, 0.16, 0.16, 0.16, 0.16, 0.16]}], "ωB97M-V_charges_e": {"Co": 1.44, "H₂O, on average": 0.09}, "ωB97M-V_spin_on_the_centre": 2.8, "most_positive_proton": {"on": "O", "ωB97M-V_charge_e": 0.436, "B3LYP-D4_bond_length_Å": 0.971}, "ωB97M-V_levels_eV": {"highest filled": -10.672, "lowest empty": 0.311}, "ωB97M-V_dipole_D": 8.37, "ωB97M-V_SMD_solvation_energy_kJ_per_mol": -928.8, "B3LYP-D4_zero_point_energy_kJ_per_mol": 384.8, "B3LYP-D4_symmetric_stretch_of_the_bonds_to_the_centre_cm⁻¹": 346, "symmetry_number": 24, "searched": {"relaxations by the learned potential": 396, "constitutions ranked by DFT": 13, "forms that DFT began to relax": 12}, "other_forms": [{"form": "[Co(H₂O)₅]²⁺", "spin": "quartet", "shape": "trigonal bipyramidal", "donors": {"H₂O": 5}, "free_energy_above_it_with_no_outer_waters_kJ_per_mol": {"ωB97M-V": 27.5, "PBE0-D3(BJ)": 23.6, "r²SCAN-D4": 29.8, "LC-ωPBE-D3(BJ)": 21.7}}], "its_clusters_with_outer_waters": [{"hydrogen_bonds_given_to_the_outer_waters": 12, "hydrogen_bonds_taken_from_them": 6, "ωB97M-V_charge_on_them_e": 0.52, "B3LYP-D4_bonds_to_the_centre_Å": {"H₂O": [2.138, 2.142, 2.143, 2.153, 2.156, 2.156]}, "ωB97M-V_chemical_potential_less_that_with_no_outer_waters_kJ_per_mol": -12.3}, {"hydrogen_bonds_given_to_the_outer_waters": 12, "hydrogen_bonds_taken_from_them": 3, "ωB97M-V_charge_on_them_e": 0.63, "B3LYP-D4_bonds_to_the_centre_Å": {"H₂O": [2.072, 2.134, 2.137, 2.148, 2.15, 2.172]}, "ωB97M-V_chemical_potential_less_that_with_no_outer_waters_kJ_per_mol": -23.4}, {"hydrogen_bonds_given_to_the_outer_waters": 12, "hydrogen_bonds_taken_from_them": 4, "ωB97M-V_charge_on_them_e": 0.59, "B3LYP-D4_bonds_to_the_centre_Å": {"H₂O": [2.073, 2.13, 2.151, 2.156, 2.162, 2.167]}, "ωB97M-V_chemical_potential_less_that_with_no_outer_waters_kJ_per_mol": -14.9}]}, {"species": "C₇H₅N₂⁻", "spin": "singlet", "ωB97M-V_most_negative_donor's_charge_e": -0.59, "ωB97M-V_levels_eV": {"highest filled": -7.773, "lowest empty": 1.339}, "ωB97M-V_dipole_D": 5.14, "ωB97M-V_SMD_solvation_energy_kJ_per_mol": -243.6, "B3LYP-D4_zero_point_energy_kJ_per_mol": 276.9, "symmetry_number": 2, "searched": {"relaxations by the learned potential": 132, "constitutions ranked by DFT": 1, "forms that DFT began to relax": 1}, "its_clusters_with_outer_waters": [{"hydrogen_bonds_given_to_the_outer_waters": 0, "hydrogen_bonds_taken_from_them": 4, "ωB97M-V_charge_on_them_e": -0.35, "ωB97M-V_chemical_potential_less_that_with_no_outer_waters_kJ_per_mol": 1.7}, {"hydrogen_bonds_given_to_the_outer_waters": 0, "hydrogen_bonds_taken_from_them": 4, "ωB97M-V_charge_on_them_e": -0.36, "ωB97M-V_chemical_potential_less_that_with_no_outer_waters_kJ_per_mol": -5.1}, {"hydrogen_bonds_given_to_the_outer_waters": 0, "hydrogen_bonds_taken_from_them": 4, "ωB97M-V_charge_on_them_e": -0.35, "ωB97M-V_chemical_potential_less_that_with_no_outer_waters_kJ_per_mol": -8.3}]}, {"species": "[Co(C₇H₆N₂)(OH)(H₂O)₃]⁺", "spin": "quartet", "spins_tried": ["quartet"], "ωB97M-V_⟨S²⟩": 3.756, "coordination_number": 5, "shape": "trigonal bipyramidal", "opposite_each_other": ["H₂O and H₂O"], "bonds_to_the_centre": [{"donor": "ring N of C₇H₆N₂", "B3LYP-D4_lengths_Å": [2.04], "ωB97M-V_bond_orders": [0.25]}, {"donor": "OH", "B3LYP-D4_lengths_Å": [1.902], "ωB97M-V_bond_orders": [0.4]}, {"donor": "H₂O", "B3LYP-D4_lengths_Å": [2.084, 2.156, 2.288], "ωB97M-V_bond_orders": [0.17, 0.14, 0.11]}], "ωB97M-V_charges_e": {"Co": 1.38, "C₇H₆N₂": 0.14, "H₂O, on average": 0.08, "OH": -0.76}, "ωB97M-V_spin_on_the_centre": 2.75, "the_ligands'_movable_protons_are_on": {"ring N": 1}, "most_positive_proton": {"on": "O", "ωB97M-V_charge_e": 0.439, "B3LYP-D4_bond_length_Å": 0.971}, "ωB97M-V_levels_eV": {"highest filled": -8.975, "lowest empty": 0.57}, "ωB97M-V_dipole_D": 8.99, "ωB97M-V_SMD_solvation_energy_kJ_per_mol": -310.0, "B3LYP-D4_zero_point_energy_kJ_per_mol": 541.1, "symmetry_number": 1, "searched": {"relaxations by the learned potential": 176, "constitutions ranked by DFT": 17, "forms that DFT began to relax": 9}, "other_forms": [{"form": "[Co(C₇H₅N₂)(H₂O)₅]⁺", "spin": "quartet", "shape": "octahedral", "donors": {"ring N of C₇H₅N₂": 1, "H₂O": 5}, "free_energy_above_it_with_no_outer_waters_kJ_per_mol": {"ωB97M-V": 3.1, "PBE0-D3(BJ)": 9.2, "r²SCAN-D4": 9.4, "LC-ωPBE-D3(BJ)": 18.0}}, {"form": "[Co(C₇H₆N₂)(OH)(H₂O)₂]⁺", "spin": "quartet", "shape": "tetrahedral", "donors": {"ring N of C₇H₆N₂": 1, "OH": 1, "H₂O": 2}, "the_ligands'_movable_protons_are_on": {"ring N": 1}, "free_energy_above_it_with_no_outer_waters_kJ_per_mol": {"ωB97M-V": 2.7, "PBE0-D3(BJ)": -3.3, "r²SCAN-D4": 5.3, "LC-ωPBE-D3(BJ)": -4.3}}], "B3LYP-D4_harmonic_wavenumbers_cm⁻¹": "25 40 56 68 77 109 112 124 128 140 143 165 179 198 228 236 283 288 321 326 377 387 440 442 452 471 505 555 564 573 585 598 644 660 680 768 795 798 886 896 905 976 991 1019 1027 1118 1139 1149 1212 1268 1300 1336 1408 1438 1489 1527 1542 1571 1583 1585 1645 1680 3186 3197 3209 3212 3276 3596 3750 3752 3759 3813 3823 3829 3835", "B3LYP-D4_atoms_Å": "Co 0.000 0.000 0.000; C 1.669 0.780 3.851; C 1.535 1.291 5.146; C 0.274 1.768 5.501; C -0.812 1.733 4.596; C -0.673 1.223 3.308; C 0.592 0.744 2.938; N 1.041 0.180 1.745; C 2.321 -0.110 1.933; N 2.742 0.229 3.170; H 2.376 1.312 5.841; H 0.120 2.176 6.502; H -1.783 2.115 4.919; H -1.512 1.190 2.611; H 2.976 -0.565 1.192; O -0.808 1.999 -0.048; O -1.699 -0.807 -0.284; O 1.344 0.495 -1.514; O 1.030 -2.029 -0.244; H 1.040 1.100 -2.210; H -1.770 2.002 0.089; H 0.564 -2.582 -0.891; H -1.685 -1.773 -0.337; H 1.793 -0.238 -1.966; H 3.687 0.099 3.525; H -0.456 2.591 0.636; H 1.009 -2.545 0.578", "forms_compared_with_outer_waters": {"about": "Each is from its own search, and as DFT left it. Their free energies are by ωB97M-V and the learned potential's vibrations, and are unsure by about 10 kJ/mol. ", "forms": [{"form": "[Co(C₇H₆N₂)(OH)(H₂O)₃]⁺", "spin": "quartet", "shape": "trigonal bipyramidal", "donors": {"ring N of C₇H₆N₂": 1, "H₂O": 3, "OH": 1}, "the_ligands'_movable_protons_are_on": {"ring N": 1}, "free_energy_kJ_per_mol": 0}, {"form": "[Co(C₇H₅N₂)(H₂O)₅]⁺", "spin": "quartet", "shape": "octahedral", "donors": {"ring N of C₇H₅N₂": 1, "H₂O": 5}, "free_energy_kJ_per_mol": 2}]}, "its_clusters_with_outer_waters": [{"hydrogen_bonds_given_to_the_outer_waters": 8, "hydrogen_bonds_taken_from_them": 5, "ωB97M-V_charge_on_them_e": 0.16, "B3LYP-D4_bonds_to_the_centre_Å": {"ring N of C₇H₆N₂": [2.038], "OH": [1.966], "H₂O": [2.065, 2.136, 2.268]}, "ωB97M-V_chemical_potential_less_that_with_no_outer_waters_kJ_per_mol": -28.2}], "the_first_cluster's_B3LYP-D4_atoms_Å": "Co 0.000 0.000 0.000; C 1.644 0.790 3.858; C 1.468 1.172 5.192; C 0.164 1.445 5.600; C -0.927 1.338 4.706; C -0.748 0.959 3.377; C 0.561 0.684 2.956; N 1.052 0.260 1.727; C 2.362 0.120 1.884; N 2.765 0.427 3.133; H 2.313 1.248 5.878; H -0.022 1.745 6.633; H -1.934 1.559 5.069; H -1.590 0.873 2.691; H 3.051 -0.201 1.107; O -1.085 1.839 -0.053; O -1.647 -1.064 0.135; O 1.132 0.648 -1.601; O 1.119 -1.961 -0.215; H 0.565 1.213 -2.195; H -1.971 1.692 0.358; H 0.830 -2.377 -1.062; H -1.479 -1.888 0.623; H 1.629 0.003 -2.182; H 3.742 0.393 3.477; H -0.612 2.557 0.447; H 0.713 -2.510 0.499; O -0.328 -3.231 1.713; H -0.191 -2.921 2.641; H -0.383 -4.196 1.765; O 0.525 3.632 1.139; H 0.367 4.555 0.891; H 1.327 3.358 0.627; O 0.298 -2.859 -2.692; H 0.247 -3.804 -2.897; H -0.638 -2.531 -2.651; O 3.796 -1.844 -0.788; H 4.205 -2.720 -0.730; H 2.879 -1.960 -0.437; O -3.396 0.740 0.908; H -4.134 0.754 0.281; H -2.833 -0.051 0.645; O 2.634 2.640 -0.314; H 2.965 3.248 -0.993; H 2.186 1.920 -0.814; O -2.279 0.364 -4.040; H -3.205 0.639 -4.113; H -2.286 -0.405 -3.415; O 5.405 0.369 4.156; H 6.038 0.909 3.657; H 5.802 -0.516 4.172; O 2.438 -1.125 -3.120; H 1.723 -1.799 -3.122; H 3.058 -1.435 -2.422; O -2.147 -1.754 -2.326; H -2.917 -2.341 -2.349; H -2.013 -1.498 -1.350; O -0.683 2.220 -2.796; H -1.287 1.594 -3.267; H -1.028 2.252 -1.878; O 0.020 -2.301 4.285; H -0.485 -1.474 4.351; H 0.940 -2.025 4.419"}], "run_times": ["a search by a learned potential (OrbMol-v2, with a cheap continuum), with single points by B3LYP-D4 in C-PCM water in PySCF, 4 runs (3 to 22 atoms): 18 to 286 s each on 8 vCPUs (AMD EPYC).", "relaxation of the likeliest forms by B3LYP-D4 in C-PCM water, in PySCF, 2 runs (22 atoms): 819 to 1,046 s each on 8 vCPUs (AMD EPYC, Intel Xeon).", "a search by a learned potential (OrbMol-v2, with a cheap continuum), with single points and forces by B3LYP-D4 in C-PCM water in PySCF, 2 runs (22 to 30 atoms): 264 to 2,022 s each on 8 vCPUs (AMD EPYC).", "relaxation of the likeliest forms by B3LYP-D4 in C-PCM water, in PySCF, 2 runs (3 to 14 atoms): 17 to 66 s each on 4 vCPUs (AMD EPYC).", "vibrations by B3LYP-D4 in C-PCM water, in PySCF, 2 runs (3 to 14 atoms): 5 to 359 s each on 4 vCPUs (AMD EPYC).", "def2-TZVPD single points in PySCF, in four functionals in SMD water, and in ωB97M-V also in C-PCM and a vacuum, 7 runs (3 to 24 atoms): 11 to 1,653 s each on 4 vCPUs (AMD EPYC, Intel Xeon).", "vibrations by B3LYP-D4 in C-PCM water, in PySCF, 4 runs (16 to 27 atoms): 251 to 2,058 s each on 16 vCPUs (AMD EPYC, Intel Xeon).", "a search of outer waters by a learned potential (OrbMol-v2, with a cheap continuum), 8 runs (50 to 66 atoms): 613 to 1,845 s each on 32 vCPUs (AMD EPYC, Intel Xeon).", "relaxation with outer waters by B3LYP-D4 in C-PCM water, in PySCF, 6 runs (50 to 55 atoms): 504 to 1,806 s each on 16 vCPUs (AMD EPYC, Intel Xeon).", "vibrations with outer waters by B3LYP-D4 in C-PCM water, in PySCF, 20 runs (50 to 63 atoms): 991 to 4,998 s each on 32 vCPUs (AMD EPYC, Intel Xeon).", "def2-TZVPD single points in PySCF, in three functionals in SMD water, 6 runs (50 to 55 atoms): 923 to 1,709 s each on 16 vCPUs (AMD EPYC).", "relaxation of the likeliest forms by B3LYP-D4 in C-PCM water, in PySCF (30 atoms): 2,831 s on 16 vCPUs (AMD EPYC).", "def2-TZVPD single points in PySCF, in four functionals in SMD water, and in ωB97M-V also in C-PCM and a vacuum, 3 runs (27 to 30 atoms): 969 to 1,433 s each on 8 vCPUs (AMD EPYC).", "vibrations by B3LYP-D4 in C-PCM water, in PySCF (30 atoms): 1,220 s on 32 vCPUs (Intel Xeon).", "relaxation with outer waters by B3LYP-D4 in C-PCM water, in PySCF, 2 runs (63 to 66 atoms): 1,936 to 5,058 s each on 32 vCPUs (AMD EPYC).", "def2-TZVPD single points in PySCF, in three functionals in SMD water, 2 runs (63 to 66 atoms): 1,479 to 1,851 s each on 32 vCPUs (AMD EPYC)."]}